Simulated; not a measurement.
{"formula": "KBe2InF8", "space_group": "C2/m", "property": "spin–orbit splittings at the band edges", "method": {"name": "r²SCAN with spin–orbit coupling", "program": "dft", "known_error": "In our tests on 11 semiconductors with no atom heavier than tellurium, r²SCAN's split-off energies were typically 5% under the measured ones (in Carrier and Wei, arXiv:cond-mat/0403409), while its gaps are usually too narrow, and its spin splittings have had only one test against measurement (Sakano et al., arXiv:1205.3005)."}, "notes": ["The bands, and so the gap, were made self-consistent with spin–orbit coupling, with no atom moved.", "The crystal has an inversion, which with time reversal keeps every level twofold, so no band's spins are split.", "Coordinates of k are in the reciprocal axes of the conventional cell.", "The remaining notes are on the crystal's structure and ground state.", "The gap of a halide in r²SCAN is typically 25 to 35% too narrow, by our tests."], "values": {"r²SCAN_gap_without_the_coupling_eV": 5.88, "r²SCAN_gap_with_the_coupling_eV": 5.88, "valence_top_at": "zone-boundary point k = (0, 0, 0.5)", "conduction_bottom_at": "Γ", "valence_spin_splitting_meV": 0, "valence_spin_splitting_coefficient_α_eV_Å": 0, "conduction_spin_splitting_meV": 0, "conduction_spin_splitting_coefficient_α_eV_Å": 0}, "structure": {"cell": {"a": 8.114, "b": 5.373, "c": 7.923, "beta": 94.15}, "sites": [["K", "2a", 0, 0, 0], ["Be", "4i", 0.3758, 0, 0.715], ["In", "2c", 0, 0, 0.5], ["F", "4i", 0.2529, 0, 0.5513], ["F", "4i", 0.3022, 0, 0.8797], ["F", "8j", 0.0134, 0.2617, 0.3075]], "relaxed_in": "r²SCAN", "starting_structure": "a calculated one from the Alexandria database"}, "ground_state": {"method": "r²SCAN", "program": "dft", "energy_above_hull_meV_per_atom": 29, "magnetic_order": "none"}, "notes_on_the_results": {"notes": ["Without the coupling, neither edge is a threefold level that lies clear of the other bands, so no split-off energy is given."]}, "run_times": {"this_property": ["r²SCAN+SOC single point with band energies (12 atoms, 63 k-points, with a search for the band edges over many further k-points): 20 s on 16 vCPUs (Intel Xeon)."]}}